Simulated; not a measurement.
{"formula": "FeRuSi2", "space_group": "P4/mmm", "property": "optical response and colour of a metal", "method": {"name": "r²SCAN", "program": "dft", "known_error": "In our tests on 21 metals, its reflectance near 633 nm missed the measured one by 4 percentage points in the median, but by 19 to 28 in copper, TiN and AuAl₂, and in an earlier test by 38 in VN."}, "notes": ["The spectrum is that of independent particles, without local fields or spin–orbit coupling. The free electrons' damping isn't calculated, but taken as 0.1 eV. The transitions between bands are smeared by 0.1 eV, and their lifetimes, which would smooth peaks and dips, are left out.", "A reflectance is a flat surface's at normal incidence, and the colour is that of its mirror reflection in daylight. They and ε are means over polarisations. The film is free-standing and has that mean ε, and the sunlight is AM1.5G. The sphere is far smaller than the wavelength, and a value for a range is a mean over photon energy.", "These are the figures of the magnetic order that is given, and can change much with that order. The plasma energy and colour can be far off if the moments are false. Its magnetic order, with its orbitals, has less symmetry than the structure, and so adds to any difference between polarisations. Domains, or warmth, would average that part out.", "The lowest plasmon is taken as the first energy at which ε₁ rises through zero with an ε₂ under 2, or under 5 if that zero is sharp. The strongest peak of energy loss can lie far higher. Over 8 eV ε₁ often grazes zero, so the plasmon can be many eV wide, and another zero could have counted. Its energy hasn't been tested against measurement.", "The remaining notes are on the crystal's structure and ground state.", "r²SCAN puts the magnetic metals Cr, Fe and Co too low in energy beside many of their compounds, so one that has been made can seem unstable, most of all where that element is among its competing phases.", "r²SCAN can give a metal moments that are too large, or that the real one lacks, and can choose the wrong order."], "caution": "The crystal's structure or ground state is in some doubt; see the notes after the results.", "structure": {"cell": {"a": 2.839, "c": 5.633}, "sites": [["Fe", "1a", 0, 0, 0], ["Ru", "1b", 0, 0, 0.5], ["Si", "2h", 0.5, 0.5, 0.2353]], "relaxed_in": "r²SCAN", "starting_structure": "a calculated one from the Alexandria database"}, "values": {"unscreened_plasma_energy_of_free_electrons_eV": 4.38, "polarisation_of_plasmon_and_onset": "across c", "lowest_plasmon_eV": 23.96, "interband_onset_eV": null, "reflectance_percent": {"450 nm": 44, "550 nm": 44, "633 nm": 42, "650 nm": 41}, "permittivity_at_633_nm": {"ε1": 9.5, "ε2": 13}, "interband_ε2": {"0.5 eV": 48, "0.75 eV": 29, "1 eV": 19, "1.25 eV": 13, "1.5 eV": 11, "2 eV": 13, "3 eV": 15, "5 eV": 7.4}, "colour_CIELAB": {"L*": 72, "a*": -2, "b*": 0, "C*": 2}, "sunlight_absorbed_by_an_opaque_piece_percent": 50, "daylight_through_a_10_nm_film_percent": 28, "width_of_hyperbolic_range_eV": null, "absorption_of_a_small_sphere_in_water_um2_per_um3": {"400 to 700 nm": 11, "700 to 1350 nm": 8.2}, "mean_interband_ε2_from_800_to_2500_nm": 22}, "ground_state": {"method": "r²SCAN", "program": "dft", "energy_above_hull_meV_per_atom": 60, "magnetic_order": "antiferromagnetic"}, "notes_on_the_results": {"notes": ["The free electrons' plasma energy is 4.38 eV (4.4 across c and 4.3 along c). The plasmon is given for light polarised across c, where the crystal conducts best. That polarisation's ε₁ first rises through zero at 1.42 eV, but with an ε₂ of 9.3 that is too damped to count as a plasmon. The lowest zero that is sharp, or has little loss, is the plasmon at 23.96 eV.", "Up to 8 eV, the mean ε₂ of the transitions between bands has a local peak of 16 at 2.4 eV. For light polarised across c, the ε₂ of the transitions between bands is already over 1 at 0.3 eV, the lowest energy that is looked at, so no onset is given. A clear window, in which it stays under 1 just above the plasmon, is looked for only where the plasmon lies under 5 eV.", "Between 0.5 and 5 eV, a small sphere of it in water absorbs with its most prominent peak at 4.32 eV, where its cross-section for each volume is 40 μm² per μm³ and ε is 1.4 + 8.3i for the polarisation that absorbs most. The sphere's plasmon needs ε₁ near −3.5 and a small ε₂.", "From 1.00 eV to 1.47 eV, ε₁ is negative for one polarisation and positive for another, and that is the widest of several such stretches. But to count as hyperbolic it has to be larger in size than ε₂ in both, and no such range is 0.05 eV wide. Within that stretch it comes nearest at 1.12 eV, where ε is −15 + 15i across c and 6.1 + 18i along c.", "The order of its spins splits polarisations that the structure makes alike, so its contrast between polarisations and any hyperbolic range may owe something to that order, and aren't given as values.", "The remaining notes are on the crystal's structure and ground state.", "In its magnetic order, a distortion strains the crystal by up to 0.5%, which is averaged out in the structure that is given."]}, "run_times": {"this_property": ["r²SCAN single point with independent-particle optics (8 atoms, 980 k-points, 490-point k-mesh for the optics, 92 bands, k·p interpolation between the k-points, spin-polarised): 69 s on 16 vCPUs (AMD EPYC)."]}}